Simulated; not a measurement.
{"formula": "Y2Pd4Al3", "space_group": "Cmce", "property": "orbital make-up of the electronic states", "method": {"name": "r²SCAN, with Löwdin's projections of the states", "program": "our DFT code", "known_error": "In our tests on 61 crystals, our DFT code and VASP agreed within 0.05 eV on a centre and 1 point on a share nine times in ten, but another choice of orbitals often changes a share by 10 to 60% of itself, and typically moves a centre by 0.1 eV, or by 0.3 for an early metal's d and 0.7 for a metal's p."}, "notes": ["Our DFT code projects the states on free atoms' orbitals, made orthogonal by Löwdin's method, and our own script averages over energy, so counts and shares are approximate.", "A shell's centre is the mean energy of the middle 80% of its filled states, over all its element's atoms, and its marks are the means around their 10% and 90% points. Its count includes its share of the bonds, so a formally empty shell has one too.", "Energies are from the Fermi level, and states are counted down to −12 eV, or −17 for Y 4d and Al 3p. A shell may have gaps between its marks, so its centre is a mean and needn't be a level. Weight in a distant band can pull a mark far out, and the centre too.", "Densities of states are of both spins, and are converged to about 5%, except beside narrow peaks and in dips. Those at the Fermi level are averaged over about 0.1 eV, so beside a steep edge they take in its tail.", "The rest of the states lies in shells that aren't named, such as most elements' outer s, or in no orbital, as between the atoms. Most metals' empty p shells aren't projected on, so their neighbours' counts and shares take in part of that weight.", "The d shell of Y is wide enough to take in part of the neighbours' states, so its weight in the filled states and at the Fermi level can be too high."], "structure": {"cell": {"a": 5.562, "b": 15.29, "c": 7.571}, "sites": [["Y", "8f", 0, 0.1078, 0.4143], ["Pd", "8e", 0.25, 0.4371, 0.25], ["Pd", "8f", 0, 0.1829, 0.0203], ["Al", "4a", 0, 0, 0], ["Al", "8e", 0.25, 0.2703, 0.25]], "relaxed_in": "r²SCAN", "starting_structure": "a calculated one from the Alexandria database"}, "values": {"filled_shells": {"Y 4d": {"electrons_per_atom": 1.9, "centre_eV": -2.61, "lower_mark_eV": -5.8, "upper_mark_eV": -0.3}, "Pd 4d": {"electrons_per_atom": 9.3, "centre_eV": -3.75, "lower_mark_eV": -5.0, "upper_mark_eV": -2.4}, "Al 3p": {"electrons_per_atom": 2.3, "centre_eV": -3.12, "lower_mark_eV": -6.1, "upper_mark_eV": -0.5}}, "states_at_the_fermi_level_per_eV_per_atom": 0.49, "mean_states_per_eV_per_atom_in_ranges_from_the_fermi_level": {"−1.5 to 0 eV": 0.42, "−0.3 to 0 eV": 0.48, "0 to 0.3 eV": 0.53, "0 to 1.5 eV": 0.52}, "shares_at_the_fermi_level_percent": {"Y 4d": 35, "Al 3p": 31, "Pd 4d": 19, "the rest": 15}, "states_at_the_fermi_level_per_eV_per_atom_of_its_element": {"Y 4d": 0.78, "Pd 4d": 0.21, "Al 3p": 0.46}}, "ground_state": {"method": "r²SCAN", "program": "our DFT code", "energy_above_hull_meV_per_atom": 6, "magnetic_order": "none"}, "notes_on_the_results": {"notes": ["Within 1.5 eV of the Fermi level the density of states, per eV and atom and averaged over about 0.1 eV, is highest (0.72) at the upper end of that range. Within 1.5 eV of the Fermi level it is lowest (0.29) at −1.05 eV."]}, "run_times": {"this_property": ["Our DFT code, r²SCAN single point with density of states (18 atoms, 245 k-points, 1,521-point k-mesh for the density of states): 62 s on 16 vCPUs (AMD EPYC)."]}}